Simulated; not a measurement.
{"formula": "MoNi4Pd", "space_group": "F-43m", "property": "electric field gradients and quadrupole couplings", "method": {"name": "r²SCAN", "program": "our DFT code", "known_error": "In our tests on 74 crystals, none a known magnet or with a U, 83 quadrupole couplings lay typically 10% from the measured ones, but small ones can be far off, and in four salts with nearly degenerate d orbitals Fe's Mössbauer splittings were mostly 1.6 to 3 times too large."}, "notes": ["The gradients are for atoms at rest. Vzz is the tensor's principal value of largest size. A coupling is the size of eQVzz/h, for the isotope's tabulated quadrupole moment Q (Stone, IAEA, INDC(NDS)-0833, 2021).", "The gradient at Ni is less sure than the known error says. In our repeats of gradients over 0.3 × 10²¹ V/m² that passed our other checks, our DFT code's and VASP's sizes differed by over a quarter at 17 of 48 sites of Ni and 12 of 44 of Ir, against 4% of all others.", "The gradients are those of the magnetic state, whose order, uneven filling of the orbitals or slight distortion can give a site a gradient or an asymmetry that the structure's symmetry forbids. Where it makes a site's atoms differ, the largest is given. An NQR line leaves out the hyperfine field of that order, which would split it."], "caution": "The crystal's structure or ground state is in some doubt; see the notes after the results.", "values": {"sites": {"Mo": {"Vzz_1e21_V_per_m2": 0.0}, "Ni": {"Vzz_1e21_V_per_m2": -2.82, "asymmetry": 0.0, "Vzz_axis": "along ⟨111⟩", "isotope": "61Ni", "quadrupole_coupling_size_MHz": 11.1, "highest_NQR_line_MHz": 5.53}, "Pd": {"Vzz_1e21_V_per_m2": 0.0}}}, "structure": {"cell": {"a": 6.574}, "sites": [["Mo", "4a", 0, 0, 0], ["Ni", "16e", 0.625, 0.625, 0.625], ["Pd", "4c", 0.25, 0.25, 0.25]], "relaxed_in": "r²SCAN", "starting_structure": "a calculated one from the Alexandria database"}, "ground_state": {"method": "r²SCAN", "program": "our DFT code", "energy_above_hull_meV_per_atom": 24, "magnetic_order": "ferromagnetic", "kind_of_order_is_decided_in_this_method": false}, "notes_on_the_results": {"notes": ["Among the atoms of Ni, Vzz lies along 4 different directions.", "By Löwdin's projections, Ni's d orbitals hold 8.82 electrons, and dxy + dx²−y² − (dxz + dyz)/2 − dz² is +0.01, with z along the axis of Vzz. These counts move charge from anions to cations, so they compare only between sites with like neighbours, and to about 0.03 electron. A positive imbalance makes Vzz more positive, but uneven p orbitals, which aren't counted, often outweigh it.", "The remaining notes are on the crystal's structure and ground state.", "The magnetic order is undecided, since the lowest states are too close to rank with confidence. DFT often gives a metal weak moments that the real one lacks, so this one's may not be real."]}, "run_times": {"this_property": ["Our DFT code, r²SCAN single point with electric field gradients (6 atoms, 18×18×18 k-mesh, spin-polarised): 30 s on 16 vCPUs (AMD EPYC).", "Our DFT code, r²SCAN single point with electric field gradients (6 atoms, 14×14×14 k-mesh, spin-polarised): 73 s on 4 vCPUs (AMD EPYC).", "Our DFT code, r²SCAN single point (6 atoms, 12×12×12 k-mesh, spin-polarised): 51 s on 4 vCPUs (AMD EPYC).", "Together these used 16 vCPU-minutes."]}}